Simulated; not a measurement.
{"formula": "SrIn2Se4", "space_group": "Fddd", "property": "surface energy and band edges", "of": {"face": "(0 1 0)", "terminations": ["half a plane of Sr, with Se at 0.75 Å beneath it as cut", "half a plane of Sr, with Se at 0.76 Å beneath it as cut"]}, "method": {"name": "r²SCAN+rVV10 on a slab, with HSE06 for the band edges that are marked so", "program": "dft", "known_error": "In our tests on ten faces, ionisation energies were on average 0.4 eV off in HSE06 and 0.8 in r²SCAN, and up to 1.1 and 1.7 too low (MgO), and seven faces' affinities 0.3 and 0.4 eV off on average, and up to 0.9 and 1.2; the surface energy is untested."}, "notes": ["The cut leaves half of one plane on each side, and a face that ends in a whole plane can have very different values.", "The cut breaks 10.7 Sr–Se (3.21 to 3.34 Å) bonds per nm², for the two new faces together.", "The slab's two sides differ, so its energy and stress are their means, and any pair of numbers is in the order of the terminations.", "The slab is bare and stoichiometric. A learned potential (PET-OMat) chose its cut and starting positions, from which r²SCAN+rVV10 relaxed it, with its middle held. A reconstruction may have been missed.", "The remaining notes are on the crystal's structure and ground state.", "The gap in r²SCAN+rVV10 is typically 20 to 30% too narrow, by our tests."], "structure": {"origin_choice": 2, "cell": {"a": 13.551, "b": 21.907, "c": 21.977}, "sites": [["Sr", "8a", 0.125, 0.125, 0.125], ["Sr", "8b", 0.125, 0.125, 0.625], ["Sr", "16f", 0.125, 0.3722, 0.125], ["In", "32h", 0.0883, 0.0001, 0.9458], ["In", "32h", 0.1248, 0.2506, 0.4888], ["Se", "32h", 0.0014, 0.0901, 0.4999], ["Se", "32h", 0.0012, 0.3409, 0.2498], ["Se", "32h", 0.0094, 0.0014, 0.1577], ["Se", "32h", 0.0178, 0.2514, 0.5889]], "relaxed_in": "r²SCAN+rVV10", "starting_structure": "a calculated one from the Materials Project", "slab": {"atoms": 112, "thickness_A": 21.9, "surface_cell": {"a": 12.91, "b": 12.91, "gamma": 116.7}}}, "values": {"mean_surface_energy_J_per_m2": 0.52, "ionisation_energy_eV": [4.72, 4.72], "electron_affinity_eV": [2.59, 2.59], "ionisation_energy_hse06_eV": [4.97, 4.97], "electron_affinity_hse06_eV": [2.41, 2.41], "mean_tensile_surface_stress_averaged_over_directions_N_per_m": -0.3, "outer_atoms_move_out_from_slab_middle_A": [{"Sr": -0.57}, {"Sr": -0.57}]}, "ground_state": {"method": "r²SCAN+rVV10", "program": "dft", "energy_above_hull_meV_per_atom": 0, "magnetic_order": "none"}, "notes_on_the_results": {"notes": ["Another cut of this face gives 0.55 J/m², as the mean of its two sides.", "Another cut of this face gives 0.57 J/m², as the mean of its two sides."]}, "run_times": {"this_property": ["The learned potential PET-OMat, first guess at the structure, which DFT may not use (56 atoms): 14 s on 4 vCPUs (Intel Xeon).", "The learned potential PET-OMat, screening and relaxations of candidate slabs, 4 runs: from 75 s (at most 128 atoms, 1 face) to 10 min (at most 128 atoms, 9 faces) on 16 vCPUs (AMD EPYC), summing to 25 min.", "r²SCAN+rVV10 single point, 28 runs: from 9 s (56 atoms, 1 k-point, cell with vacuum) to 5.7 min (112 atoms, 25 k-points, cell with vacuum) on 16 vCPUs, summing to 40 min.", "r²SCAN+rVV10 single point (168 atoms, 16 k-points, cell with vacuum): 18 min on 32 vCPUs (Intel Xeon).", "r²SCAN+rVV10 relaxation in a fixed cell, 10 runs (4 k-points, cell with vacuum): from 52 s (56 atoms, 5 steps) to 4.8 min (168 atoms, 7 steps) on 16 vCPUs, summing to 23 min.", "r²SCAN+rVV10 single point with band energies, 7 runs: from 14 s (56 atoms, 4 k-points, bands at 1 k-point) to 15 min (112 atoms, 4 k-points, bands at 14 k-points, cell with vacuum) on 16 vCPUs, summing to 45 min.", "HSE06 single point with band energies (56 atoms, 4 k-points, bands at 2 k-points): 63 s on 32 vCPUs (AMD EPYC).", "HSE06 single point, 5 runs (1 k-point, cell with vacuum): from 46 s (56 atoms) to 2.8 min (112 atoms) on 16 vCPUs (AMD EPYC), summing to 6.3 min.", "Together these used 47 vCPU-hours.", "These runs were for 7 cuts of its faces together."]}}